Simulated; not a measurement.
{"formula": "Hg2Ga2Br7", "space_group": "Cm", "property": "plasma frequency and Fermi velocity", "method": {"name": "r²SCAN+rVV10", "program": "The DFT code and BoltzTraP2 26.3.1", "known_error": "In our tests on 28 metals, its plasma frequencies missed the measured ones by 13% in the median and were mostly too high, most of all in the magnets Fe and FeSn, at 1.7 and 2.6 times the measured."}, "notes": ["BoltzTraP2 interpolated the bands from 468 irreducible k-points. The sums over the Fermi surface are at 300 K, without spin–orbit coupling. The plasma frequency is Drude's, unscreened. All electrons are taken to have one mean free path λ, which isn't calculated. Correlations that make electrons heavier are left out.", "These are the figures of the magnetic order that is given, and can change much with that order.", "The remaining notes are on the crystal's structure and ground state.", "Without a U, r²SCAN+rVV10 can turn an insulating oxide or halide with moments into a metal.", "r²SCAN+rVV10 can give a metal moments that are too large, or that the real one lacks, and can choose the wrong order."], "caution": "The crystal's structure or ground state is in some doubt; see the notes after the results.", "values": {"plasma_frequency_eV": 1.28, "rms_fermi_velocity_1e5_m_per_s": 2.54, "resistivity_times_mean_free_path_1e-16_ohm_m2": 81.3, "lowest_plasma_frequency_eV": 0.61, "highest_plasma_frequency_eV": 1.84, "resistivity_times_mean_free_path_along_best_axis_1e-16_ohm_m2": 43.5, "resistivity_times_mean_free_path_along_worst_axis_1e-16_ohm_m2": 229, "spin_polarisation_of_current_percent": 3}, "structure": {"cell": {"a": 9.511, "b": 10.942, "c": 6.759, "beta": 84.89}, "sites": [["Hg", "4b", 0, 0.1259, 0], ["Ga", "2a", 0.3818, 0, 0.3892], ["Ga", "2a", 0.7518, 0, 0.6061], ["Br", "2a", -0.0109, 0, 0.4926], ["Br", "2a", 0.3484, 0, 0.7278], ["Br", "2a", 0.6397, 0, 0.2938], ["Br", "4b", 0.194, 0.3218, 0.7818], ["Br", "4b", 0.3079, 0.1752, 0.2324]], "relaxed_in": "r²SCAN+rVV10", "starting_structure": "a calculated one from the Alexandria database"}, "ground_state": {"method": "r²SCAN+rVV10", "program": "dft", "energy_above_hull_meV_per_atom": 87, "magnetic_order": "ferromagnetic", "kind_of_order_is_decided_in_this_method": false}, "notes_on_the_results": {"notes": ["The plasma frequency is 1.84 eV along b, 1.10 at 8° from the normal to the bc plane and 0.61 at 8° from c, with a root mean square of 1.28.", "The resistivity times λ is 43.5 × 10⁻¹⁶ Ω m² along b, 105 at 8° from the normal to the bc plane and 229 at 8° from c, with a harmonic mean of 81.3.", "The mean plasma frequency is 0.92 eV for the majority spin and 0.89 eV for the minority spin, which add in squares. In these sums the two spins have 0.12 and 0.19 states per eV and atom, with root-mean-square velocities of 2.95 and 2.25 × 10⁵ m/s. With one relaxation time, the current's spin polarisation is 3%, in favour of the majority spin.", "The remaining notes are on the crystal's structure and ground state.", "The crystal's relaxation moved far from the starting structure.", "The magnetic order is undecided, since the lowest states are too close to rank with confidence."]}, "run_times": {"this_property": ["r²SCAN+rVV10 single point with band energies, 5 runs (11 atoms, 270 k-points, spin-polarised): from 97 s (bands at 172 k-points) to 4.0 min (bands at 468 k-points) on 16 vCPUs (Intel Xeon), summing to 14 min.", "BoltzTraP2, band interpolation and Boltzmann transport, 3 runs (11 atoms, 2 bands): from 2 s (72 irreducible k-points) to 3 s (468 irreducible k-points) on 4 vCPUs (AMD EPYC), summing to 8 s.", "Together these used 3.7 vCPU-hours."]}}